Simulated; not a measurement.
{"formula": "Zr2TiPtN", "space_group": "P4/mmm", "property": "relaxed structure and formation energy", "method": {"name": "r²SCAN", "program": "dft", "known_error": "On compounds other than oxides and halides in our tests, it missed measured formation enthalpies by 0.06 eV per atom and volumes by 1.6% on average. Its competing phases and elements may have used any of our builds. Put on one zero, their energies agreed within 0.13 meV per atom in nine of ten, but about one magnetic run in fifty ended in another state."}, "notes": ["A learned potential took the relaxation's first steps, and DFT finished it. No distortion of lower symmetry was looked for, except any that an order of spins or orbitals brings, so the crystal may be unstable against one.", "The values with spin–orbit coupling rest on a further run, with no atom moved and the spins started along c. All the others leave it out.", "The hull is built from a list of measured and predicted phases of these elements, in the same method. Most of those were relaxed by a learned potential and then loosely by DFT, which in a few left the potential's cell as it was.", "In our tests the cohesive energies of 22 transition metals missed by 0.4 eV per atom on average, and a compound carries its elements' errors in proportion.", "The states at the Fermi level are averaged over about 0.1 eV.", "Our list of phases has no other structure of this formula, so none was compared.", "r²SCAN can give a metal moments that are too large, or that the real one lacks, and can choose the wrong order."], "values": {"formation_energy_eV_per_atom": -1.27, "energy_above_hull_meV_per_atom": 87, "cohesive_energy_eV_per_atom": 6.58, "band_gap_eV": 0.0, "states_at_fermi_level_per_eV_per_atom": 0.58, "unenhanced_sommerfeld_coefficient_mJ_per_K2_per_mol_of_atoms": 1.36, "density_g_per_cm3": 9.12, "volume_Å3_per_atom": 16.01, "magnetic_order": "ferromagnetic", "kind_of_order_is_decided_in_this_method": true, "net_moment_μB_per_formula_unit": 0.77, "formation_energy_with_spin_orbit_eV_per_atom": -1.271, "band_gap_with_spin_orbit_eV": 0.0, "states_at_fermi_level_with_spin_orbit_per_eV_per_atom": 0.54, "dimensions_of_bonding": 3, "is_polar": false, "nearest_neighbours_Å": {"Ti–N": 2.02, "Zr–N": 2.22, "Zr–Pt": 3.01}, "neighbours": {"Zr": "2 N at 2.22 Å (180° apart), 4 Ti at 3.01 Å, 4 Pt at 3.01 Å and 4 Zr at 3.14 Å", "Ti": "2 N at 2.02 Å (180° apart), 8 Zr at 3.01 Å and 4 Pt at 3.14 Å", "Pt": "8 Zr at 3.01 Å and 4 Ti at 3.14 Å [cuboctahedron]", "N": "2 Ti at 2.02 Å and 4 Zr at 2.22 Å [NTi₂Zr₄ octahedron]"}, "lowest_mixture_of_other_formulas": [{"formula": "Zr3PtN", "space_group": "Cmcm", "share_of_atoms": 0.667, "formation_energy_eV_per_atom": -1.357, "structure_is_from": "Alexandria"}, {"formula": "Ti3PtN", "space_group": "R-3c", "share_of_atoms": 0.333, "formation_energy_eV_per_atom": -1.358, "structure_is_from": "Alexandria"}], "energy_above_that_mixture_meV_per_atom": 87}, "structure": {"cell": {"a": 4.447, "c": 4.046}, "sites": [["Zr", "2e", 0, 0.5, 0.5], ["Ti", "1a", 0, 0, 0], ["Pt", "1c", 0.5, 0.5, 0], ["N", "1b", 0, 0, 0.5]], "relaxed_in": "r²SCAN", "before_relaxation": {"source": "a calculated one from the Alexandria database", "space_group": "P4/mmm", "cell": {"a": 4.464, "c": 4.08}, "sites": [["Zr", "2e", 0, 0.5, 0.5], ["Ti", "1a", 0, 0, 0], ["Pt", "1c", 0.5, 0.5, 0], ["N", "1b", 0, 0, 0.5]]}}, "notes_on_the_results": {"notes": ["The formation energy is relative to ω-Zr (lower in r²SCAN than its usual form), ω-Ti (lower in r²SCAN than its usual form), fcc Pt and N₂ molecules."]}, "run_times": {"relaxation_and_ground_state": ["The learned potential PET-MAD, first guess at the structure, which DFT may not use (5 atoms): 11 s on 4 vCPUs (AMD EPYC).", "r²SCAN single point, 9 runs: from 4 s (5 atoms, 108 k-points, spin-polarised) to 23 s (10 atoms, 192 k-points, spin-polarised, light settings) on 4 vCPUs, summing to 95 s.", "r²SCAN single point, 2 runs (spin-polarised): 15 s (10 atoms, 512 k-points) and 18 s (20 atoms, 96 k-points, light settings) on 16 vCPUs (AMD EPYC).", "r²SCAN relaxation, 2 runs (5 atoms, 5 steps): 10 s (432 k-points) and 20 s (490 k-points, spin-polarised) on 4 vCPUs.", "r²SCAN relaxation (10 atoms, 512 k-points, spin-polarised, 5 steps): 23 s on 16 vCPUs (AMD EPYC).", "r²SCAN single point (10 atoms, 192 k-points, spin-polarised, light settings): 19 s on 4 vCPUs (AMD EPYC).", "r²SCAN single point with band energies (5 atoms, 1,024 k-points, bands at 258 k-points, spin-polarised): 8 s on 16 vCPUs (AMD EPYC).", "r²SCAN single point with density of states (5 atoms, 250 k-points, 2,000-point k-mesh for the density of states, spin-polarised): 11 s on 4 vCPUs (AMD EPYC).", "r²SCAN+SOC single point with density of states (5 atoms, 250 k-points, 2,000-point k-mesh for the density of states): 22 s on 16 vCPUs (AMD EPYC).", "Together these used 34 vCPU-minutes."]}}